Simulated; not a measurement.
{"formula": "TiSnS3", "space_group": "P2_1/m", "property": "band gap", "method": {"name": "HSE06, without phonons or spin–orbit coupling, but for the values that name the coupling", "program": "dft", "known_error": "In our tests HSE06 closed several narrow gaps, of up to 0.3 eV, and an optical one of 0.75 eV. A zero can also be false where the real crystal has a lower symmetry."}, "notes": ["The calculation keeps the crystal's symmetry, so it could miss a gap that needs orbitals or charges to order, or atoms to pair."], "caution": "The crystal's structure or ground state is in some doubt; see the notes after the results.", "values": {"band_gap_eV": 0.0, "band_gap_with_spin_orbit_eV": 0.0}, "structure": {"cell": {"a": 6.897, "b": 3.567, "c": 8.724, "beta": 92.36}, "sites": [["Ti", "2e", 0.0659, 0.25, 0.1779], ["Sn", "2e", 0.4469, 0.25, 0.7931], ["S", "2e", 0.0768, 0.25, 0.6799], ["S", "2e", 0.3577, 0.25, 0.3448], ["S", "2e", 0.7889, 0.25, 0.9862]], "relaxed_in": "r²SCAN+rVV10", "starting_structure": "a calculated one from the Alexandria database"}, "ground_state": {"method": "r²SCAN+rVV10", "program": "dft", "energy_above_hull_meV_per_atom": 85, "band_gap_eV": 0.0, "band_gap_with_spin_orbit_eV": 0.0, "magnetic_order": "none"}, "notes_on_the_results": {"notes": ["The valence and conduction bands overlap, by at least 0.08 eV.", "When HSE06 is made self-consistent with spin–orbit coupling, any gap is still under 0.05 eV.", "The remaining notes are on the crystal's structure and ground state.", "Another structure of this formula, one built by analogy with a form of HfSnS₃, in space group Pnma, lies 85 meV per atom below the crystal.", "The ground state's bands, in r²SCAN+rVV10, touch or overlap only slightly, and that functional can close a real gap."]}, "run_times": {"this_property": ["HSE06 single point with band energies (10 atoms, 72 k-points, bands at 10 k-points): 22 s on 16 vCPUs (AMD EPYC).", "HSE06 single point (10 atoms, 72 k-points): 19 s on 16 vCPUs (AMD EPYC).", "HSE06+SOC single point with band energies (10 atoms, 72 k-points, bands at 2 k-points): 3.0 min on 16 vCPUs (AMD EPYC).", "Together these used 58 vCPU-minutes."]}}